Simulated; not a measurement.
{"formula": "LiCaNpO5", "space_group": "C2/c", "property": "elastic stiffness", "method": {"name": "r²SCAN, from the stresses under small strains with the atoms relaxed, at 0 K", "program": "dft", "known_error": "In our tests of r²SCAN on semiconductors and insulators without moments, the bulk modulus was typically 6% from the measured one (167 crystals), and the shear modulus 4%, mostly too high (57)."}, "notes": ["The values leave out spin–orbit coupling.", "The remaining notes are on the crystal's structure and ground state.", "Where empty 5f levels set the gap, that in r²SCAN can be far narrower than a hybrid functional's, and we haven't tested it against measurement.", "With spin–orbit coupling a gap in r²SCAN is usually too narrow, so it needn't be nearer the real one than the gap without."], "caution": "Some of these results are doubtful; see the notes after them.", "values": {"bulk_modulus_GPa": null, "shear_modulus_GPa": null, "young_modulus_GPa": null, "poisson_ratio": null, "elastically_stable": null, "elastic_constants_GPa": null, "density_g_per_cm3": 5.44}, "structure": {"cell": {"a": 6.7, "b": 9.272, "c": 7.911, "beta": 115.34}, "sites": [["Li", "4e", 0, 0.0603, 0.25], ["Ca", "4e", 0, 0.4134, 0.25], ["Np", "4c", 0.25, 0.25, 0], ["O", "4e", 0, 0.659, 0.25], ["O", "8f", 0.0263, 0.2025, 0.0816], ["O", "8f", 0.2504, 0.4409, 0.1074]], "relaxed_in": "r²SCAN", "starting_structure": "a calculated one from the Alexandria database"}, "ground_state": {"method": "r²SCAN", "program": "dft", "energy_above_hull_meV_per_atom": 59, "magnetic_order": "none"}, "notes_on_the_results": {"notes": ["A strain of about 1% moves atoms by up to 0.72 Å, and that cell ends about 23 meV per atom below the relaxed crystal. So the crystal is unstable, or only a small barrier keeps it from a lower structure, and there are no reliable elastic constants. Atoms of the site Ca move furthest, one of them roughly along [101], under the strain ε₅ = +1.5%, ε₆ = −1.5% (x along a and y in the plane of a and b).", "A linear fit to the stresses all the same gives, in GPa, C₁₁ = 95.5, C₁₂ = 51.7, C₁₃ = 56.1, C₂₂ = 134, C₂₃ = 49.8, C₃₃ = 128, C₄₄ = 33.2, C₅₅ = 45.9, C₆₆ = −131, C₁₅ = −24.9, C₂₅ = −9.4, C₃₅ = 0.5, C₄₆ = 73.5 (atoms relaxed under strains of about 1%, x along a and y in the plane of a and b). By those the crystal would be mechanically unstable, but such a fit can't show that it is. These numbers may be far off, and don't count as results.", "That fit includes the lower structure's stress, so its numbers aren't this crystal's."]}, "run_times": {"this_property": ["r²SCAN relaxation in a fixed cell for the elastic constants, 8 runs (16 atoms, 100 k-points): from 43 s (7 steps) to 3.0 min (17 steps) on 16 vCPUs, summing to 12 min."]}}